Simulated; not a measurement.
{"formula": "HfMo2O8", "space_group": "C2/c", "property": "point defect", "of": {"defect": "Fe on Hf's site"}, "method": {"name": "r²SCAN supercell at one k-point, searched from several starting structures in PBEsol, relaxed in VASP, given its energies by single points in our DFT code, corrected for its size, and set against HSE06's band edges", "program": "VASP 6.6.1 for the supercells' structures, with our DFT code for their energies, our DFT code for the band edges and the permittivity, and pydefect 0.10.1 for the correction", "known_error": "Twenty-nine levels of Ti to Cu, nearly all in tetrahedral semiconductors, were 0.2 eV from measured ones on average, but both in gaps of over 3.5 eV were 0.8 too high; formation energies were 0.5 eV off for Schottky and Frenkel pairs, nearly all in halides, and a like calculation of neutral oxygen vacancies was 0.8 eV off. All those tests but the oxygen vacancies' had VASP's energies for the supercells, and not our DFT code's. The cells weren't relaxed again in our DFT code, which would usually change the energies only slightly. A capture's relaxation and emission peak are more sensitive to that."}, "notes": ["Charges from +2 to −4 were calculated, in a supercell of 88 atoms whose images lie 10.8 Å apart. There, at one mean-value k-point, away from Γ, VASP relaxed 33 defect structures with PBEsol, and then, with r²SCAN, the best at each charge that the defect held. A relaxation stops, often at its first step in the second functional, once it is predicted to gain under 4 meV more in the first or 8 meV in the second, and that gain is counted. One that runs out of steps may have up to 50 meV left. The size correction (after Kumagai and Oba) uses a static permittivity of 10.8 to 15.3 by axis.", "Where Fe has a partly filled d or f shell, its levels are less sure, since r²SCAN misplaces such a shell.", "The remaining notes are on the crystal's structure and ground state.", "In a wide-gap oxide of Ti, V, Nb, Ta, Mo or W, the gap in r²SCAN is typically 0 to 15% below the measured edge of absorption, by our tests."], "caution": "Some of these results are doubtful; see the notes after them.", "values": {"host_band_gap_eV": 4.38, "stable_charges": [2, 1, 0, -1, -2], "transition_levels": [{"charges": "+2/+1", "above_valence_band_eV": 0.83, "below_conduction_band_eV": 3.54}, {"charges": "+1/0", "above_valence_band_eV": 0.96, "below_conduction_band_eV": 3.42}, {"charges": "0/-1", "above_valence_band_eV": 1.22, "below_conduction_band_eV": 3.16}, {"charges": "-1/-2", "above_valence_band_eV": 3.81, "below_conduction_band_eV": 0.57}], "formation_energy_with_fermi_level_at_valence_band_top_eV": {"+2": 1.02, "+1": 1.85, "0": 2.81, "-1": 4.03, "-2": 7.84}, "formation_energy_with_fermi_level_in_mid_gap_eV": 1.84, "growth_for_these_energies": {"favours_the_defect": "most", "chemical_potentials_from_elements_at_0_K_eV": {"Fe": -2.6, "Hf": -9.27}, "in_equilibrium_with": ["O₂ gas at 1000 K and 1 bar", "solid MoO₃ from the Materials Project", "solid Fe₂Mo₃O₁₂ from the Materials Project"]}, "unpaired_electrons": {"+2": 4, "+1": 3, "0": 4, "-1": 5, "-2": 4}, "capture_of_a_carrier": {"charge_before": 0, "captures": "electron", "zero_phonon_line_eV": 3.16, "relaxation_energy_eV": 0.92, "mean_phonon_energy_meV": 70, "huang_rhys_factor": null, "classical_barrier_to_nonradiative_capture_eV": null, "emission_peak_if_radiative_eV": 2.24, "emission_width_at_300_K_eV": 0.64}}, "structure": {"cell": {"a": 11.453, "b": 7.882, "c": 7.444, "beta": 122.28}, "sites": [["Hf", "4e", 0, 0.0192, 0.25], ["Mo", "8f", 0.2179, 0.278, 0.7577], ["O", "8f", 0.0931, 0.1127, 0.58], ["O", "8f", 0.1333, 0.4629, 0.6639], ["O", "8f", 0.1451, 0.2034, 0.2873], ["O", "8f", 0.1534, 0.1644, 0.9381]], "relaxed_in": "r²SCAN", "starting_structure": "a calculated one from the Materials Project"}, "ground_state": {"method": "r²SCAN", "program": "our DFT code", "energy_above_hull_meV_per_atom": 0, "magnetic_order": "none"}, "notes_on_the_results": {"notes": ["Aligned by the mean electrostatic potential, HSE06's valence-band top lies 0.68 eV below r²SCAN's, and its conduction-band bottom 0.38 eV above r²SCAN's, whose gap is 3.31 eV with the supercell's settings. These values leave out spin–orbit coupling, which hardly changes the ground state's gap. Unless it is said below, a deep level stays put while those edges move, so its depth changes by that edge's shift.", "The formation energies and levels are from single points in our DFT code with r²SCAN, at the same k-point, on the structures that VASP relaxed: the perfect cell's and the defect's at charges of +2, +1, 0, −1 and −2. The elements' energies are our DFT code's too, as the chemical potentials are. The structures, the spins, the orbitals that decide which states count and the relaxation that follows a capture are VASP's. So are r²SCAN's own gap and band edges above, and the energy by which the perfect crystal traps a carrier, which therefore compares only roughly with the energies here. Any other structure's energy is VASP's, plus the two codes' difference at the nearest of those charges.", "At a charge of −2, with four unpaired electrons and 92% of the atoms' spin on one Fe, it has 6 O at 2.04 to 2.30 Å, where Hf had 8 O at 2.11 to 2.29 Å (of which 2 O are now 2.55 to 2.73 Å away). At a charge of −1, with five unpaired electrons and 85% of the atoms' spin on one Fe, it has 7 O at 2.01 to 2.31 Å, where Hf had 8 O at 2.11 to 2.29 Å (of which 1 O is now 2.59 Å away). At a charge of 0, with four unpaired electrons and 87% of the atoms' spin on one Fe, it has 6 O at 1.87 to 2.22 Å, where Hf had 8 O at 2.11 to 2.29 Å (of which 2 O are now 2.65 to 2.84 Å away), and lies 0.4 Å off the site. At a charge of +1, with three unpaired electrons and 85% of the atoms' spin on one Fe, it has 6 O at 1.83 to 2.21 Å, where Hf had 8 O at 2.11 to 2.29 Å (of which 2 O are now 2.81 to 2.98 Å away), and lies 0.5 Å off the site. At a charge of +2, with four unpaired electrons and 64% of the atoms' spin on one Fe, it has 6 O at 1.83 to 2.17 Å, where Hf had 8 O at 2.11 to 2.29 Å (of which 2 O are now 2.84 to 3.01 Å away), and lies 0.5 Å off the site.", "At a charge of 0 the defect can capture an electron from the conduction-band bottom, which frees 3.16 eV. The atoms then move, by 3.6 amu^½ Å in mass-weighted distance, and give 0.92 eV to phonons, so the emission peaks at 2.24 eV. Of that relaxation, 0.25 eV is the correction for the cell's size, mostly for the ions' polarisation beyond it. The motion and its forces are only those within the cell. By the forces that set off that motion, the phonons' mean energy is 70 meV. That makes the band 0.60 eV wide at half its height in the cold, and 0.64 eV at 300 K. The classical barrier to capture and the Huang–Rhys factor are too sensitive to the small forces that were left on the initial structure to be given. Any error in HSE06's gap passes into these energies. Stiff modes rule the phonons' mean energy, so a Huang–Rhys factor made from it would be a lower bound. This isn't the light of a transition within Fe's own d or f shells, which wasn't calculated. The electron is taken from its band's edge, though by this method it first traps itself in this crystal, by 0.57 eV, which would lower the zero-phonon line by as much. In our tests in GaN, this method's emission peaks were 0.15 to 0.9 eV too low.", "O₂ is taken as no richer than at 1000 K and 1 bar, and all else is at 0 K. With the Fermi level less than 0.46 eV below the conduction-band bottom its energy is below zero, so it would form until it had pushed the Fermi level back.", "By this method, the last electron at a charge of −2 is bound hardly more deeply, if at all, than one that traps itself in the perfect crystal, which gains 0.57 eV with its self-interaction avoided. So it may belong or pass to the host, and that charge may not be stable. The charge +1 is stable by only 0.06 eV, which is within this method's error, so it may not be stable at all. Only the nearest neighbours are listed, so longer bonds may be left out. In such a compound of Mo, HSE06's gap may be too wide as well as too narrow, and the levels' depths err with it. The edges' error also passes into the formation energies of charged states, and of those with a shallow or localised carrier.", "Another form of this crystal is 3 meV per atom lower, so this one may be unstable to a distortion that this supercell can't hold."]}, "run_times": {"this_property": ["Our DFT code, r²SCAN single point, 7 runs: from 14 s (22 atoms, 36 k-points) to 9.6 min (88 atoms, 1 k-point, spin-polarised, charged cell) on 4 vCPUs, summing to 20 min.", "Our DFT code, HSE06 single point with band energies (22 atoms, 3×3×3 k-mesh, bands at 3 k-points): 88 s on 16 vCPUs (AMD EPYC).", "Our DFT code, r²SCAN single point with band energies (22 atoms, 75 k-points, bands at 4 k-points): 17 s on 4 vCPUs (AMD EPYC).", "Our DFT code, r²SCAN DFPT Γ-point phonons, permittivity and Born charges with their ground state (22 atoms, 36 k-points, further k-points of its own for the field's response): 57 s on 16 vCPUs (AMD EPYC).", "pydefect, finite-size charge corrections, 35 runs: 2 to 4 s each on 4 vCPUs, summing to 92 s.", "Its runs, timed or not, include those on the perfect crystal, and any on an element, but not those behind its hull of competing phases."]}}